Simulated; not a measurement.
{"material": "amorphous Ge₃₅Sb₁₄Se₅₁", "family": "infrared chalcogenide glasses", "design": {"base": "Se", "second": "Ge", "second_percent": 35, "third": "Sb", "third_percent": 14, "fourth": null, "fourth_percent": 0}, "nominal_atomic_percent": {"Ge": 35.0, "Sb": 14.0, "Se": 51.0}, "method": "One cell of this glass, which learned potentials quenched from the melt and DFT then relaxed. One cell's values scatter about the glass's. The melts were cooled under a load, which was chosen to bring six trial glasses near their measured densities. So fast a quench leaves more disorder than a real glass has, and the composition may really crystallise or unmix. VASP then calculated the cells in r²SCAN+rVV10 at one k-point, without spin. A learned potential proposes how the ions follow a strain or a field, and directions in which it slides are pinned. That can leave one cell's modulus a fifth too high. The moduli are Voigt's averages, an upper bound. Neighbours are counted within 0.4 Å of the sum of their covalent radii but not across four-membered rings, and their means are over the atoms. The mean bond length averages each kind of bond's median. The formation energy is from the elements' crystals and molecules, with no correction. The electrons' responses are plain r²SCAN's. The spectrum is of independent electrons on a finer mesh, with the empty bands raised by HSE06's shift. Tauc's line is fitted where α is 100,000 to 400,000 per cm. The index is at 1550 nm, from that spectrum alone. The index leaves out the defects' absorption, below the Tauc gap or under 0.25 eV in r²SCAN. A nearly gapless cell's index can be a fifth from the others'.", "check_against_measurements": {"summary": "Against measurements on chalcogenide films and glasses, this method's mean error, and its root-mean-square error in a change, were: density 3% low and 4% (32 cases, and 1 with no value); Young's modulus 14% low and 20% (32 cases); index 7% high and 11% (18 cases); dielectric constant κ 4% high and 24% (8 cases, and 2 with no value); Tauc gap 22% low and 29% (27 cases). Over amorphous materials of all sorts, they were 1% high and 2% for 50 bond lengths, and 1% high and 13% for 53 coordination numbers. Between like materials the Tauc gap did no better than predicting no change. There were too few cases to judge dielectric constant κ. No formation energy or thermal conductivity was compared.", "properties": {"density": {"bar": "met", "least_change_taken_as_resolved": "10%"}, "Young's modulus": {"bar": "missed, with an error in a change of 20%, against a bar of 13% and 44% for predicting no change", "least_change_taken_as_resolved": "22%"}, "refractive index": {"bar": "missed, with an error in a change of 11%, against a bar of 3.5% and 22% for predicting no change", "least_change_taken_as_resolved": "13%"}, "mean bond length": {"bar": "missed, with an error in a change of 2.7% among films, against a bar of 2% and 22% for predicting no change", "least_change_taken_as_resolved": "4%"}, "mean coordination number": {"bar": "missed, with an error in a change of 13% (15% among films), against a bar of 10% and 69% for predicting no change", "least_change_taken_as_resolved": "17%"}}, "failed": {"Tauc gap, between like materials": "an error in a change of 29%, against a bar of 9% and 24% for predicting no change"}}, "atoms_in_the_cell": {"Ge": 35, "Sb": 14, "Se": 51}, "density_g_per_cm3": 4.998, "youngs_modulus_gpa": 26.14, "mean_coordination": 2.88, "mean_bond_length_angstrom": 2.548, "formation_energy_ev_per_atom": -0.121, "bulk_modulus_gpa": 22.565, "shear_modulus_gpa": 10.0, "failures": [], "structure_from_the_learned_potential": {"cubic_cell_side_angstrom": 13.991, "positions_angstrom": {"Ge": [[0.378, 5.192, 4.816], [5.08, 9.855, 11.731], [6.113, 4.274, 8.734], [7.683, 10.052, 4.015], [13.871, 8.47, 0.895], [4.775, 2.15, 4.795], [11.367, 13.298, 7.287], [1.232, 9.744, 11.66], [8.654, 8.299, 10.604], [0.517, 3.493, 11.772], [6.541, 2.975, 10.89], [8.197, 10.53, 0.473], [7.543, 0.745, 7.211], [8.729, 4.292, 3.275], [11.677, 10.642, 8.295], [2.12, 6.157, 13.287], [2.537, 5.192, 1.635], [10.911, 6.557, 6.006], [5.04, 7.94, 8.526], [3.978, 12.02, 13.707], [7.086, 13.733, 13.825], [9.784, 1.759, 11.763], [2.189, 1.984, 5.293], [9.506, 4.49, 8.532], [12.034, 0.873, 12.349], [10.77, 13.221, 1.738], [13.516, 6.185, 8.54], [0.44, 12.456, 0.978], [11.012, 4.993, 2.675], [5.982, 7.965, 13.196], [4.081, 13.156, 6.485], [10.264, 1.723, 1.758], [3.618, 5.688, 11.308], [12.595, 10.929, 3.652], [1.576, 10.656, 6.732]], "Sb": [[5.209, 5.135, 2.09], [9.183, 13.748, 10.077], [6.023, 10.898, 2.041], [8.262, 5.209, 0.807], [8.575, 11.574, 6.111], [0.249, 0.884, 9.172], [4.897, 5.607, 4.9], [8.428, 7.613, 2.719], [7.784, 6.033, 5.035], [3.268, 13.02, 9.775], [12.614, 3.351, 4.019], [11.894, 8.257, 11.36], [3.995, 8.4, 4.578], [3.202, 1.659, 0.778]], "Se": [[10.157, 10.81, 1.881], [2.02, 12.188, 12.213], [1.485, 6.665, 3.21], [4.992, 0.171, 12.802], [7.902, 11.935, 12.554], [6.173, 9.247, 5.737], [8.439, 1.767, 13.803], [13.528, 8.622, 9.359], [12.427, 13.47, 10.429], [13.048, 10.012, 13.015], [7.551, 6.137, 8.522], [3.964, 5.37, 8.767], [8.93, 3.897, 11.045], [13.141, 3.185, 9.86], [11.123, 4.041, 6.004], [10.306, 10.205, 10.68], [6.616, 3.025, 6.578], [13.314, 10.458, 6.041], [10.413, 13.026, 5.058], [4.993, 11.79, 8.173], [2.678, 8.475, 6.892], [6.739, 0.749, 9.653], [3.551, 8.33, 10.513], [2.58, 11.986, 5.086], [11.039, 6.387, 8.943], [2.228, 8.491, 13.852], [6.77, 9.721, 9.93], [5.523, 7.952, 1.589], [13.364, 0.625, 6.77], [12.991, 13.349, 2.921], [1.529, 3.136, 2.274], [5.773, 5.638, 12.428], [11.424, 12.882, 13.442], [13.885, 5.65, 12.599], [1.881, 4.171, 6.345], [5.316, 2.351, 2.298], [5.604, 13.84, 4.837], [9.906, 9.52, 6.991], [13.863, 1.869, 13.44], [1.245, 11.636, 8.912], [7.113, 13.317, 2.112], [11.086, 7.293, 3.364], [9.982, 1.291, 8.105], [0.743, 10.319, 2.401], [8.807, 1.973, 3.667], [10.818, 5.041, 0.299], [2.85, 3.21, 11.577], [13.425, 7.027, 6.066], [2.758, 13.313, 1.863], [3.218, 1.13, 7.513], [8.424, 8.374, 13.261]]}}, "structure_relaxed_by_dft": {"cubic_cell_side_angstrom": 14.008, "positions_angstrom": {"Ge": [[0.37, 5.237, 4.816], [5.074, 9.815, 11.678], [6.025, 4.218, 8.737], [7.721, 10.007, 4.223], [13.944, 8.607, 0.84], [4.762, 2.137, 4.891], [11.431, 13.256, 7.218], [1.353, 9.718, 11.601], [8.739, 8.334, 10.546], [0.485, 3.5, 11.804], [6.549, 2.92, 10.876], [8.222, 10.485, 0.495], [7.676, 0.768, 7.163], [8.755, 4.22, 3.254], [11.681, 10.571, 8.389], [2.185, 6.149, 13.244], [2.561, 5.254, 1.61], [10.858, 6.584, 5.924], [5.343, 7.897, 8.512], [3.996, 12.071, 13.876], [7.138, 13.71, 13.833], [9.789, 1.768, 11.786], [2.169, 2.028, 5.353], [9.494, 4.498, 8.483], [12.028, 0.88, 12.34], [10.778, 13.2, 1.745], [13.509, 6.111, 8.509], [0.436, 12.594, 0.959], [11.074, 4.912, 2.646], [6.012, 7.945, 13.171], [4.066, 13.194, 6.604], [10.224, 1.672, 1.87], [3.708, 5.691, 11.263], [12.698, 10.928, 3.578], [1.522, 10.669, 6.713]], "Sb": [[5.231, 5.189, 2.073], [9.237, 13.765, 10.083], [6.087, 10.935, 2.157], [8.295, 5.21, 0.808], [8.585, 11.592, 6.332], [0.198, 0.965, 9.13], [4.828, 5.702, 4.869], [8.452, 7.642, 2.612], [7.73, 6.055, 4.936], [2.995, 13.15, 9.867], [12.716, 3.32, 4.062], [11.953, 8.271, 11.416], [3.974, 8.525, 4.636], [3.316, 1.773, 0.799]], "Se": [[10.282, 10.758, 1.789], [2.048, 12.179, 12.221], [1.448, 6.708, 3.174], [5.026, 0.14, 12.839], [7.887, 11.892, 12.54], [6.009, 9.448, 5.952], [8.43, 1.785, 13.821], [13.549, 8.555, 9.367], [12.488, 13.487, 10.437], [13.17, 10.109, 12.919], [7.438, 6.149, 8.586], [3.84, 5.217, 8.765], [8.917, 3.866, 10.983], [13.04, 3.201, 9.939], [11.116, 4.032, 5.939], [10.362, 10.249, 10.761], [6.62, 3.021, 6.594], [13.269, 10.643, 6.03], [10.402, 12.912, 5.039], [4.845, 11.879, 8.402], [2.529, 8.473, 6.839], [6.788, 0.725, 9.621], [3.617, 8.213, 10.44], [2.603, 12.041, 5.139], [11.071, 6.262, 9.124], [2.296, 8.489, 13.824], [6.799, 9.699, 9.841], [5.545, 7.98, 1.543], [13.43, 0.631, 6.703], [13.014, 13.404, 2.938], [1.518, 3.194, 2.191], [5.804, 5.579, 12.476], [11.315, 12.916, 13.428], [13.934, 5.696, 12.582], [1.853, 4.224, 6.388], [5.358, 2.4, 2.419], [5.575, 13.816, 4.907], [9.896, 9.453, 7.081], [13.783, 1.917, 13.501], [1.107, 11.609, 8.907], [7.289, 13.269, 2.114], [11.108, 7.229, 3.384], [10.064, 1.316, 8.133], [0.887, 10.454, 2.311], [8.751, 1.888, 3.755], [10.854, 5.08, 0.262], [2.792, 3.148, 11.589], [13.351, 7.046, 6.054], [2.756, 13.449, 1.843], [3.195, 1.205, 7.545], [8.454, 8.355, 13.163]]}}, "run_times": ["melt and quench on a learned NEP in LAMMPS, and an anneal on PET-MAD-S 1.6, 6 runs (100 atoms): 709 to 1,558 s each on 4 vCPUs (AMD EPYC, Intel Xeon).", "r²SCAN+rVV10 relaxation in VASP, 6 runs (100 atoms): 361 to 1,157 s each on 16 vCPUs (AMD EPYC, Intel Xeon).", "r²SCAN response to a field in VASP, 4 runs (100 atoms): 1,223 to 2,411 s each on 16 vCPUs (AMD EPYC, Intel Xeon).", "r²SCAN+rVV10 force constants in VASP, 4 runs (100 atoms): 436 to 1,068 s each on 16 vCPUs (AMD EPYC, Intel Xeon).", "r²SCAN+rVV10 elastic constants in VASP, 6 runs (100 atoms): 598 to 1,252 s each on 16 vCPUs (AMD EPYC, Intel Xeon).", "HSE06 levels in VASP, 4 runs (100 atoms): 129 to 247 s each on 16 vCPUs (AMD EPYC, Intel Xeon).", "r²SCAN optical spectrum in VASP, 4 runs (100 atoms): 322 to 599 s each on 16 vCPUs (AMD EPYC, Intel Xeon)."]}